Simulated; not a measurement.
{"formula": "SrRh3Al2", "space_group": "P6/mmm", "property": "optical response and colour of a metal", "method": {"name": "r²SCAN", "program": "dft", "known_error": "In our tests on 21 metals, its reflectance near 633 nm missed the measured one by 4 percentage points in the median, but by 19 to 28 in copper, TiN and AuAl₂, and in an earlier test by 38 in VN."}, "notes": ["The spectrum is that of independent particles, without local fields or spin–orbit coupling. The free electrons' damping isn't calculated, but taken as 0.1 eV. The transitions between bands are smeared by 0.1 eV, and their lifetimes, which would smooth peaks and dips, are left out.", "A reflectance is a flat surface's at normal incidence, and the colour is that of its mirror reflection in daylight. They and ε are means over polarisations. The film is free-standing and has that mean ε, and the sunlight is AM1.5G. The sphere is far smaller than the wavelength, and a value for a range is a mean over photon energy.", "The lowest plasmon is taken as the first energy at which ε₁ rises through zero with an ε₂ under 2, or under 5 if that zero is sharp. The strongest peak of energy loss can lie far higher. Over 8 eV ε₁ often grazes zero, so the plasmon can be many eV wide, and another zero could have counted. Its energy hasn't been tested against measurement."], "structure": {"cell": {"a": 5.734, "c": 3.708}, "sites": [["Sr", "1a", 0, 0, 0], ["Rh", "3g", 0.5, 0, 0.5], ["Al", "2c", "1/3", "2/3", 0]], "relaxed_in": "r²SCAN", "starting_structure": "a calculated one from the Alexandria database"}, "values": {"unscreened_plasma_energy_of_free_electrons_eV": 5.23, "least_unscreened_plasma_energy_over_polarisations_eV": 3.41, "polarisation_of_plasmon_and_onset": "along c", "lowest_plasmon_eV": 13.01, "interband_onset_eV": null, "reflectance_percent": {"450 nm": 52, "550 nm": 60, "633 nm": 62, "650 nm": 64}, "permittivity_at_633_nm": {"ε1": -9.1, "ε2": 11}, "interband_ε2": {"0.5 eV": 36, "0.75 eV": 40, "1 eV": 50, "1.25 eV": 29, "1.5 eV": 20, "2 eV": 10, "3 eV": 6.6, "5 eV": 4.7}, "plasmonic_quality_−ε1/ε2_at_633_nm": 0.82, "colour_CIELAB": {"L*": 82, "a*": -2, "b*": 6, "C*": 6}, "sunlight_absorbed_by_an_opaque_piece_percent": 35, "daylight_through_a_10_nm_film_percent": 37, "width_of_hyperbolic_range_eV": 0.0, "absorption_of_a_small_sphere_in_water_um2_per_um3": {"400 to 700 nm": 26, "700 to 1350 nm": 4.9}, "mean_interband_ε2_from_800_to_2500_nm": 35}, "ground_state": {"method": "r²SCAN", "program": "dft", "energy_above_hull_meV_per_atom": 84, "magnetic_order": "none"}, "notes_on_the_results": {"notes": ["The free electrons' plasma energy is 5.23 eV (3.4 across c and 7.7 along c). The plasmon is given for light polarised along c, where the crystal conducts best. That polarisation's ε₁ first rises through zero at 5.61 eV, but with an ε₂ of 3.6 that is too damped to count as a plasmon. With such a loss a zero counts only if its width is under a fifth of its energy, and this one's width is 2.39 eV. The lowest zero that is sharp, or has little loss, is the plasmon at 13.01 eV.", "Up to 8 eV, the mean ε₂ of the transitions between bands has a local peak of 51 at 1.0 eV. For light polarised along c, the ε₂ of the transitions between bands is already over 1 at 0.3 eV, the lowest energy that is looked at, so no onset is given. A clear window, in which it stays under 1 just above the plasmon, is looked for only where the plasmon lies under 5 eV.", "At 633 nm, by axis, ε is −2.8 + 12i across c and −22 + 9.1i along c. Depending on the polarisation, it reflects 51% across c and 85% along c, a contrast of 35 points by the unrounded values.", "Between 0.5 and 5 eV, a small sphere of it in water absorbs with its most prominent peak at 3.32 eV, where its cross-section for each volume is 60 μm² per μm³ and ε is −3.4 + 4.3i for the polarisation that absorbs most. By 5 eV that cross-section has risen further, to 80. The sphere's plasmon needs ε₁ near −3.5 and a small ε₂.", "From 3.43 eV to 5.60 eV, ε₁ is negative for one polarisation and positive for another, and that is the widest of several such stretches. But to count as hyperbolic it has to be larger in size than ε₂ in both, and no such range is 0.05 eV wide. Within that stretch it comes nearest at 3.88 eV, where ε is 1.8 + 5.7i across c and −2.3 + 5.7i along c."]}, "run_times": {"this_property": ["r²SCAN single point with independent-particle optics (6 atoms, 768 k-points, 88 bands, k·p interpolation between the k-points): 78 s on 4 vCPUs (AMD EPYC)."]}}